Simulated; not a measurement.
{"formula": "Y3CuGeS7", "space_group": "P6_3", "property": "band gap", "method": {"name": "HSE06, without phonons or spin–orbit coupling, but for the values that name the coupling", "program": "dft", "known_error": "In our tests on 80 compounds of Cu or Ag, HSE06 missed the measured gap by 0.35 eV on average, and was usually too narrow."}, "notes": ["HSE06's band edges were sought on its k-mesh, at points where the ground state's bands lie at or near their edges, and where its own levels pointed to a narrower gap. So a place that symmetry doesn't fix is usually taken from those bands, and is only rough.", "Coordinates of k are in the reciprocal axes of the conventional cell."], "values": {"band_gap_eV": 2.86, "gap_type": "direct", "valence_top_at": "near k = (0, 0, 0.34)", "conduction_bottom_at": "near k = (0, 0, 0.34)", "least_direct_gap_eV": 2.86, "band_gap_with_spin_orbit_eV": 2.84}, "measured": ["Measured: band gap 2.12 eV (hexagonal, approximate value).", "Measured: band gap 2.12 eV (hexagonal, approximate)."], "structure": {"cell": {"a": 9.844, "c": 5.855}, "sites": [["Y", "6c", 0.1359, 0.3582, 0], ["Cu", "2a", 0, 0, 0.0673], ["Ge", "2b", "1/3", "2/3", 0.4185], ["S", "2b", "1/3", "2/3", 0.7929], ["S", "6c", 0.0987, 0.577, 0.2593], ["S", "6c", 0.1013, 0.2581, 0.5462]], "relaxed_in": "r²SCAN", "starting_structure": "a calculated one from the Materials Project"}, "ground_state": {"method": "r²SCAN", "program": "dft", "energy_above_hull_meV_per_atom": 0, "band_gap_eV": 2.13, "magnetic_order": "none"}, "notes_on_the_results": {"notes": ["The gap with spin–orbit coupling is HSE06's, less the 0.02 eV that the coupling takes from the gap in r²SCAN on this structure."]}, "run_times": {"this_property": ["HSE06 single point with band energies (24 atoms, 36 k-points, bands at 3 k-points): 63 s on 16 vCPUs (AMD EPYC).", "r²SCAN+SOC single point with band energies (24 atoms, 36 k-points, with a search for the band edges over many further k-points): 66 s on 16 vCPUs (AMD EPYC).", "Together these used 34 vCPU-minutes.", "Of these, the runs added for a study of the band edges with spin–orbit coupling (methods run: r²SCAN+SOC) used 18 vCPU-minutes.", "A calculation may also rest on runs that weren't added for it."]}}